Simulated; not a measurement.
{"formula": "Gd2Mn3Sb4S12", "space_group": "P-1", "property": "band gap and magnetic moments under pressure", "method": {"name": "r²SCAN, from cells of slightly less and more volume with the shape and atoms relaxed, at 0 K", "program": "dft", "known_error": "In our tests of r²SCAN on nine mostly stiff crystals without moments, the gap's dE/d ln V was on average 1.0 eV from the measured one and its dE/dP 7 meV per GPa, though a soft crystal's error per GPa can be many times that, and those tests say nothing of a magnet's slopes."}, "notes": ["The slopes leave out spin–orbit coupling, which can change them.", "The remaining notes are on the crystal's structure and ground state.", "A non-collinear magnetic order, of which none was calculated, may be lower.", "r²SCAN can choose the wrong magnetic order, or give one to a crystal that really has none."], "caution": "Some of these results are doubtful; see the notes after them.", "values": {"gap_slope_with_pressure_meV_per_GPa": null, "gap_slope_with_log_volume_eV": null, "least_direct_gap_slope_with_log_volume_eV": 3.17, "log_moment_slope_with_log_volume": 0.07, "hydrostatic_bulk_modulus_GPa": 43.6}, "structure": {"cell": {"a": 3.862, "b": 10.185, "c": 12.117, "alpha": 93.62, "beta": 98.57, "gamma": 100.64}, "sites": [["Gd", "2i", 0.1138, 0.3468, 0.8625], ["Mn", "1a", 0, 0, 0], ["Mn", "2i", 0.2226, 0.9935, 0.3819], ["Sb", "2i", 0.2822, 0.7343, 0.8205], ["Sb", "2i", 0.4873, 0.3355, 0.5529], ["S", "2i", 0.0819, 0.4714, 0.6542], ["S", "2i", 0.1379, 0.0859, 0.1962], ["S", "2i", 0.1863, 0.8616, 0.544], ["S", "2i", 0.2685, 0.4446, 0.1008], ["S", "2i", 0.4173, 0.8174, 0.0249], ["S", "2i", 0.479, 0.198, 0.7136]], "relaxed_in": "r²SCAN", "starting_structure": "a measured one from the Crystallography Open Database"}, "ground_state": {"method": "r²SCAN", "program": "dft", "energy_above_hull_meV_per_atom": 14, "band_gap_eV": 1.23, "band_gap_with_spin_orbit_eV": 1.2, "magnetic_order": "antiferromagnetic"}, "notes_on_the_results": {"notes": ["With 2% less and more volume (steps of 0.02 in ln V), and the shape and atoms relaxed, in the same magnetic order, the pressure changes by +0.94 and −0.81 GPa, which is a bulk modulus of 43.6 GPa. Each 1% of volume changes a by 0.29%, b by 0.36% and c by 0.29%, and the angles too.", "The r²SCAN gap changes by −69 meV when squeezed and by +82 meV when stretched. Those make no single slope. The squeezed side alone gives a dE/d ln V of 3.47 eV and the stretched side 4.08, and neither counts as a result.", "The least direct gap changes by −60 meV when squeezed and by +67 meV when stretched, so its dE/d ln V is 3.17 eV and its dE/dP is −72.6 meV per GPa.", "The integral of the spin density's size, which is 1.36 μB per atom, changes by −0.14% when squeezed and by +0.13% when stretched, so d ln m/d ln V is 0.07.", "The remaining notes are on the crystal's structure and ground state.", "The crystal's relaxation began in space group C2/m with 21 atoms in the primitive cell, and didn't keep that symmetry.", "Without a U, the gap in r²SCAN of a compound with moments on an open d shell can be several times too narrow."]}, "run_times": {"this_property": ["r²SCAN relaxation in a fixed cell, 11 runs (42 atoms, 48 k-points, spin-polarised): from 99 s (4 steps) to 4.4 min (8 steps) on 16 vCPUs (AMD EPYC), summing to 35 min.", "r²SCAN single point with band energies, 3 runs (42 atoms, 48 k-points, bands at 55 k-points, spin-polarised): 1.7 to 1.9 min each on 16 vCPUs (AMD EPYC), summing to 5.5 min.", "Together these used 11 vCPU-hours."]}}